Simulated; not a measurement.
{"formula": "Lu2Si2O7", "space_group": "C2/m", "property": "infrared spectrum", "method": {"name": "r²SCAN, from the harmonic vibrations at Γ and the Born charges", "program": "dft", "known_error": "In our tests of r²SCAN on 200 measured infrared and Raman lines of 41 crystals, half of the frequencies were within 1.6% and nine in ten within 7%, soft ones worst, but no intensity was compared with a measurement."}, "notes": ["By symmetry, the optical modes are 8Ag + 7Bg, seen in Raman spectra alone; and 6Au + 9Bu, seen in infrared spectra alone.", "The lines are at their harmonic, transverse frequencies. Stability away from Γ wasn't calculated. Only some are described one by one, mostly the strongest. Intensities are areas, averaged over directions and for a mole of the formula as it's written. A relative one has the largest as 100, and is null where symmetry forbids the line. Brackets give the direction of the field that is absorbed. Only the main shares of the kinetic energy are given. A line with no motion named may still stretch bonds.", "The remaining notes are on the crystal's structure and ground state.", "The gap in r²SCAN is typically 20 to 30% too narrow, by our tests."], "caution": "Some of these results are doubtful; see the notes after them.", "structure": {"cell": {"a": 6.758, "b": 8.83, "c": 4.727, "beta": 102.08}, "sites": [["Lu", "4g", 0, 0.3075, 0], ["Si", "4i", 0.22, 0, 0.4114], ["O", "2c", 0, 0, 0.5], ["O", "4i", 0.3846, 0, 0.7154], ["O", "8j", 0.2362, 0.1516, 0.2197]], "relaxed_in": "r²SCAN", "starting_structure": "a measured one from the Crystallography Open Database"}, "values": {"infrared_active_lines": 15, "strongest_line_cm-1": 911, "its_intensity_km_per_mol": 2068, "total_intensity_km_per_mol": 8929, "highest_polar_longitudinal_frequency_cm-1": 1172, "lines": [{"frequency_cm-1": 91, "symmetry": "Bg", "relative_intensity": null, "raman_active": true, "kinetic_energy": "Lu 96%"}, {"frequency_cm-1": 205, "symmetry": "Bu (⊥ b)", "relative_intensity": 18, "raman_active": false, "kinetic_energy": "O 43%, Lu 32%, Si 25%", "motion": "shifts Si₂O₇ groups"}, {"frequency_cm-1": 250, "symmetry": "Bu (⊥ b)", "relative_intensity": 22, "raman_active": false, "kinetic_energy": "O 63%, Lu 23%"}, {"frequency_cm-1": 307, "symmetry": "Au (∥ b)", "relative_intensity": 22, "raman_active": false, "kinetic_energy": "O 71%, Lu 16%", "motion": "stretches Lu–O"}, {"frequency_cm-1": 468, "symmetry": "Bu (⊥ b)", "relative_intensity": 18, "raman_active": false, "kinetic_energy": "O 62%, Si 35%", "motion": "bends Si₂O₇ groups"}, {"frequency_cm-1": 495, "symmetry": "Bu (⊥ b)", "relative_intensity": 51, "raman_active": false, "kinetic_energy": "O 76%, Si 23%", "motion": "bends Si₂O₇ groups"}, {"frequency_cm-1": 847, "symmetry": "Bu (⊥ b)", "relative_intensity": 28, "raman_active": false, "kinetic_energy": "O 88%", "motion": "stretches Si–O"}, {"frequency_cm-1": 887, "symmetry": "Au (∥ b)", "relative_intensity": 87, "raman_active": false, "kinetic_energy": "O 59%, Si 41%", "motion": "stretches Si–O antisymmetrically"}, {"frequency_cm-1": 911, "symmetry": "Bu (⊥ b)", "relative_intensity": 100, "raman_active": false, "kinetic_energy": "O 59%, Si 41%", "motion": "stretches Si–O antisymmetrically"}, {"frequency_cm-1": 1106, "symmetry": "Bu (⊥ b)", "relative_intensity": 46, "raman_active": false, "kinetic_energy": "O 87%", "motion": "stretches Si–O antisymmetrically"}], "all_absorbing_lines_cm-1": [139, 164, 205, 224, 250, 307, 379, 468, 492, 495, 567, 847, 887, 911, 1106], "their_relative_intensities": [3, 3, 18, 5, 22, 22, 9, 18, 12, 51, 8, 28, 87, 100, 46]}, "ground_state": {"method": "r²SCAN", "program": "dft", "energy_above_hull_meV_per_atom": 0, "magnetic_order": "none"}, "notes_on_the_results": {"notes": ["The second strongest line, at 887 cm⁻¹, is 87% as strong as the strongest, so a small error could make them change places.", "The Born charges, as means over directions and each element's atoms, are 3.64 for Lu, 3.50 for Si and −2.04 for O."]}, "run_times": {"this_property": ["r²SCAN DFPT Γ-point phonons, permittivity and Born charges with their ground state (11 atoms, 75 k-points): 2.7 min on 16 vCPUs (AMD EPYC)."]}}